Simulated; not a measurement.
{"formula": "C9H11Cu2N15", "space_group": "P-1", "property": "surface energy and band edges", "of": {"face": "(0 1 1)", "termination": "N (out of HN), with H at 0.62 Å, H at 0.78 Å, HN at 0.96 Å, H (out of HN) at 1.15 Å and C2H at 1.41 Å beneath it as cut"}, "method": {"name": "r²SCAN+rVV10 on a slab, with HSE06 for the band edges that are marked so", "program": "dft", "known_error": "Magnets with a gap are untested, and on ten faces of other crystals ionisation energies were on average 0.8 eV too low in r²SCAN and 0.4 eV off in HSE06, and up to 1.7 and 1.1 too low."}, "notes": ["The slab was started in the crystal's magnetic order, and no other was tried at the face.", "The band edges are the crystal's own, and leave out the face's states in the gap.", "Layers, chains or molecules can stay where the learned potential left them, with forces under the limit, so the outer atoms' moves are unsure.", "The moments are sizes, for each element's outermost atoms, however deep those lie. Each is within a sphere whose radius is about 0.4 of its atom's shortest bond, so a change in that bond at the face changes the value by that alone.", "The cut isn't flat, but goes round some atoms.", "The slab's atoms weren't shaken in DFT, so any distortion that orders the orbitals at the face may have been missed. In our tests with a U on six faces whose ions have a choice of orbitals, shaking lowered two surface energies, by 12 and 23%.", "The slab is bare and stoichiometric. A learned potential (PET-OMat) chose its cut and starting positions, from which r²SCAN+rVV10 relaxed it, with its middle held. A reconstruction may have been missed.", "The remaining notes are on the crystal's structure and ground state.", "r²SCAN makes azides too stable beside N₂. So an azide can seem stable though the real one would release energy by giving off N₂.", "Without a U, the gap in r²SCAN+rVV10 of a compound with moments on an open d shell can be several times too narrow.", "r²SCAN+rVV10 can choose the wrong magnetic order, or give one to a crystal that really has none."], "caution": "Some of these results are doubtful; see the notes after them.", "structure": {"cell": {"a": 7.548, "b": 8.491, "c": 12.72, "alpha": 84.84, "beta": 80.42, "gamma": 72.65}, "sites": [["Cu", "2i", 0.1604, 0.042, 0.4139], ["Cu", "2i", 0.3103, 0.5445, 0.0826], ["C", "2i", 0.0152, 0.1917, 0.9861], ["C", "2i", 0.1062, 0.3815, 0.8858], ["C", "2i", 0.1801, 0.387, 0.3939], ["C", "2i", 0.2069, 0.1426, 0.9711], ["C", "2i", 0.2119, 0.2887, 0.2384], ["C", "2i", 0.2246, 0.4996, 0.3179], ["C", "2i", 0.2771, 0.2248, 0.6506], ["C", "2i", 0.4451, 0.9644, 0.6462], ["C", "2i", 0.4617, 0.2161, 0.6192], ["N", "2i", 0.0461, 0.659, 0.0676], ["N", "2i", 0.1077, 0.8614, 0.5191], ["N", "2i", 0.1103, 0.9404, 0.2625], ["N", "2i", 0.1721, 0.2543, 0.3429], ["N", "2i", 0.2034, 0.7262, 0.5449], ["N", "2i", 0.2297, 0.8606, 0.2017], ["N", "2i", 0.2444, 0.4363, 0.2195], ["N", "2i", 0.2609, 0.2648, 0.9083], ["N", "2i", 0.2704, 0.0651, 0.6676], ["N", "2i", 0.2567, 0.7275, 0.7889], ["N", "2i", 0.2915, 0.5978, 0.5698], ["N", "2i", 0.3363, 0.6591, 0.8566], ["N", "2i", 0.349, 0.7794, 0.1402], ["N", "2i", 0.4168, 0.5872, 0.929], ["N", "2i", 0.4345, 0.9476, 0.3834], ["H", "2i", 0.0807, 0.8696, 0.9688], ["H", "2i", 0.107, 0.4911, 0.8361], ["H", "2i", 0.1506, 0.0315, 0.694], ["H", "2i", 0.1572, 0.3912, 0.4795], ["H", "2i", 0.1528, 0.3284, 0.6623], ["H", "2i", 0.2152, 0.2077, 0.1769], ["H", "2i", 0.2427, 0.6187, 0.3267], ["H", "2i", 0.3063, 0.0333, 0.9991], ["H", "2i", 0.3987, 0.2618, 0.8815], ["H", "2i", 0.4793, 0.8317, 0.6513], ["H", "2i", 0.4777, 0.6836, 0.4013]], "relaxed_in": "r²SCAN+rVV10", "starting_structure": "a measured one from the Crystallography Open Database", "slab": {"atoms": 222, "thickness_A": 20.8, "surface_cell": {"a": 7.55, "b": 14.64, "gamma": 88.4}}}, "values": {"surface_energy_J_per_m2": 0.22, "ionisation_energy_eV": 5.58, "electron_affinity_eV": 4.23, "ionisation_energy_hse06_eV": 6.32, "electron_affinity_hse06_eV": 3.19, "gap_at_face_eV": 0.4, "filled_surface_states_above_valence_top_eV": 0.7, "empty_surface_states_below_conduction_bottom_eV": 0.25, "tensile_surface_stress_averaged_over_directions_N_per_m": 0.0, "outer_atoms_move_out_from_slab_middle_A": {"N": -0.8}, "moment_within_spheres_of_topmost_atoms_μB": {"Cu": 0.58}, "their_moment_within_spheres_in_the_crystal_μB": {"Cu": 0.61}}, "ground_state": {"method": "r²SCAN+rVV10", "program": "dft", "energy_above_hull_meV_per_atom": 306, "magnetic_order": "antiferromagnetic"}, "notes_on_the_results": {"notes": ["Relaxing moves N atoms by up to 1.2 Å, so the values are of a face that has rearranged, and may no longer end as it was cut.", "The cut breaks 1.8 Cu–N (2.30 Å) bonds per nm², besides 1.8 H···N (1.81 Å) hydrogen bonds, for the two new faces together.", "The remaining notes are on the crystal's structure and ground state.", "Its volume ends 6% smaller than in the measured structure from which it began. The calculation leaves out thermal and zero-point expansion."]}, "run_times": {"this_property": ["The learned potential PET-OMat, first guess at the structure, which DFT may not use (74 atoms): 51 s on 4 vCPUs (AMD EPYC).", "The learned potential PET-OMat, screening and relaxations of candidate slabs, 8 runs: from 10 s (at most 96 atoms) to 15 min (at most 200 atoms, 7 faces) on 16 vCPUs, summing to 47 min.", "r²SCAN+rVV10 relaxation in a fixed cell, 6 runs (spin-polarised, cell with vacuum): from 99 s (74 atoms, 6 k-points, 14 steps) to 23 min (222 atoms, 6 k-points, 15 steps) on 16 vCPUs (Intel Xeon), summing to 84 min.", "r²SCAN+rVV10 relaxation in a fixed cell (222 atoms, 15 k-points, spin-polarised, cell with vacuum, 11 steps): 19 min on 32 vCPUs (Intel Xeon).", "r²SCAN+rVV10 single point, 14 runs (spin-polarised): from 26 s (74 atoms, 4 k-points, cell with vacuum) to 15 min (148 atoms, 32 k-points, cell with vacuum) on 16 vCPUs, summing to 65 min.", "r²SCAN+rVV10 single point, 2 runs (222 atoms, 32 k-points, spin-polarised, cell with vacuum): 14 to 31 min each on 32 vCPUs (Intel Xeon).", "r²SCAN+rVV10 single point with band energies, 3 runs (spin-polarised): from 1.7 min (74 atoms, 12 k-points, bands at 1 k-point) to 8.5 min (222 atoms, 8 k-points, bands at 17 k-points, cell with vacuum) on 16 vCPUs (Intel Xeon), summing to 16 min.", "r²SCAN+rVV10 single point with band energies (222 atoms, 32 k-points, bands at 17 k-points, spin-polarised, cell with vacuum): 18 min on 32 vCPUs (Intel Xeon).", "HSE06 single point with band energies (74 atoms, 12 k-points, bands at 1 k-point, spin-polarised): 94 s on 32 vCPUs (Intel Xeon).", "HSE06 single point, 2 runs (spin-polarised, cell with vacuum): 1.7 min (74 atoms, 4 k-points) and 36 min (148 atoms, 6 k-points) on 16 vCPUs (Intel Xeon).", "HSE06 single point (148 atoms, 6 k-points, spin-polarised, cell with vacuum): 18 min on 32 vCPUs (Intel Xeon).", "Together these used 121 vCPU-hours.", "These runs were for 4 cuts of its faces together."]}}